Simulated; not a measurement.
{"formula": "Dy2Be2GeO7", "space_group": "P-42_1m", "property": "Raman spectrum", "method": {"name": "harmonic modes at Γ, from force constants, Born charges and Raman tensors by perturbation theory in r²SCAN, with Placzek's formula for a powder's areas at 532 nm and 300 K, off resonance", "program": "Our DFT code, with our own scripts for the modes, their symmetries and their areas", "known_error": "In our tests on 40 insulators, half of 110 measured Raman lines were met within 1.4%, and nine in ten within 7%; the line of largest area was the one that is measured strongest in 8 of 10 crystals (whose spectra we took from memory), and no efficiency was set against a measured one."}, "notes": ["Strongest means of largest area. Widths aren't calculated, and a narrow line may stand taller.", "Only a few kinds of bond are examined in naming a mode's motion, so it may also stretch others.", "Our tests of these vibrations against measurement had no crystal with a partly filled 4f shell in the core.", "Stability away from Γ wasn't calculated.", "The remaining notes are on the crystal's structure and ground state.", "Dy is calculated as trivalent, with its 4f electrons held in the core, so their moment and levels are left out. Its PAW file is pslibrary's, regenerated with an added f projector that was set by agreement with VASP.", "The gap in r²SCAN is usually too narrow, but the 4f levels that are left out, above all Pr's and Tb's, can really lie inside a wide gap, and make the real one narrower still."], "structure": {"cell": {"a": 7.382, "c": 4.777}, "sites": [["Dy", "4e", 0.1582, 0.6582, 0.4945], ["Be", "4e", 0.3648, 0.8648, 0.0479], ["Ge", "2a", 0, 0, 0], ["O", "2c", 0, 0.5, 0.8145], ["O", "4e", 0.3578, 0.8578, 0.7177], ["O", "8f", 0.0811, 0.1712, 0.7832]], "relaxed_in": "r²SCAN", "starting_structure": "a measured one from the Crystallography Open Database"}, "values": {"lines_allowed_by_symmetry": 45, "strongest_line_cm-1": 857, "strongest_line_percent_of_area": 32, "strongest_line_efficiency_1e-9_per_cm_per_sr": 56, "total_efficiency_1e-9_per_cm_per_sr": 180, "lines": [{"frequency_cm-1": 89, "symmetry": "E", "area_percent_of_strongest": "<1", "kinetic_energy_and_motion": "Dy 83%"}, {"frequency_cm-1": 91, "symmetry": "B1", "area_percent_of_strongest": 1, "kinetic_energy_and_motion": "Dy 94%"}, {"frequency_cm-1": 107, "symmetry": "A1", "area_percent_of_strongest": 1, "kinetic_energy_and_motion": "Dy 99%"}, {"frequency_cm-1": 127, "symmetry": "E", "area_percent_of_strongest": "<1", "kinetic_energy_and_motion": "Dy 75%, Ge 15%"}, {"frequency_cm-1": 154, "symmetry": "A1", "area_percent_of_strongest": "<1", "kinetic_energy_and_motion": "Dy 91%"}, {"frequency_cm-1": 170, "symmetry": "E", "area_percent_of_strongest": 2, "kinetic_energy_and_motion": "Dy 42%, O 27%, Ge 26%"}, {"frequency_cm-1": 182, "symmetry": "B1", "area_percent_of_strongest": 3, "kinetic_energy_and_motion": "Ge 65%, O 28%"}, {"frequency_cm-1": 188, "symmetry": "B2", "area_percent_of_strongest": "<1", "kinetic_energy_and_motion": "Dy 74%, O 15%"}, {"frequency_cm-1": 201, "symmetry": "E", "area_percent_of_strongest": "<1", "kinetic_energy_and_motion": "Ge 47%, O 28%, Dy 22%"}, {"frequency_cm-1": 212, "symmetry": "B2", "area_percent_of_strongest": 3, "kinetic_energy_and_motion": "Dy 50%, Ge 31%, O 18%"}, {"frequency_cm-1": 253, "symmetry": "E", "area_percent_of_strongest": "<1", "kinetic_energy_and_motion": "O 76%"}, {"frequency_cm-1": 269, "symmetry": "B1", "area_percent_of_strongest": 10, "kinetic_energy_and_motion": "O 94%"}, {"frequency_cm-1": 272, "symmetry": "E", "area_percent_of_strongest": 22, "kinetic_energy_and_motion": "O 95%"}, {"frequency_cm-1": 288, "symmetry": "A1", "area_percent_of_strongest": 3, "kinetic_energy_and_motion": "O 87%"}, {"frequency_cm-1": 301, "symmetry": "E", "area_percent_of_strongest": "<1", "kinetic_energy_and_motion": "O 79%"}, {"frequency_cm-1": 313, "symmetry": "B2", "area_percent_of_strongest": "<1", "kinetic_energy_and_motion": "O 57%, Ge 24%"}, {"frequency_cm-1": 318, "symmetry": "A1", "area_percent_of_strongest": 7, "kinetic_energy_and_motion": "O 88%"}, {"frequency_cm-1": 328, "symmetry": "E", "area_percent_of_strongest": 2, "kinetic_energy_and_motion": "O 74%, Ge 22%"}, {"frequency_cm-1": 345, "symmetry": "B1", "area_percent_of_strongest": 26, "kinetic_energy_and_motion": "O 91%"}, {"frequency_cm-1": 351, "symmetry": "A1", "area_percent_of_strongest": 6, "kinetic_energy_and_motion": "O 94%"}, {"frequency_cm-1": 357, "symmetry": "E", "area_percent_of_strongest": 6, "kinetic_energy_and_motion": "O 88%"}, {"frequency_cm-1": 385, "symmetry": "B2", "area_percent_of_strongest": 8, "kinetic_energy_and_motion": "O 94%"}, {"frequency_cm-1": 392, "symmetry": "E", "area_percent_of_strongest": 13, "kinetic_energy_and_motion": "O 86%"}, {"frequency_cm-1": 444, "symmetry": "B2", "area_percent_of_strongest": 6, "kinetic_energy_and_motion": "O 87%"}, {"frequency_cm-1": 472, "symmetry": "B1", "area_percent_of_strongest": 4, "kinetic_energy_and_motion": "O 91%"}, {"frequency_cm-1": 482, "symmetry": "E", "area_percent_of_strongest": 4, "kinetic_energy_and_motion": "O 83%"}, {"frequency_cm-1": 484, "symmetry": "A1", "area_percent_of_strongest": 23, "kinetic_energy_and_motion": "O 98%"}, {"frequency_cm-1": 494, "symmetry": "B2", "area_percent_of_strongest": 2, "kinetic_energy_and_motion": "O 92%"}, {"frequency_cm-1": 528, "symmetry": "E", "area_percent_of_strongest": 10, "kinetic_energy_and_motion": "O 81%"}, {"frequency_cm-1": 584, "symmetry": "E", "area_percent_of_strongest": "<1", "kinetic_energy_and_motion": "O 57%, Be 43%"}, {"frequency_cm-1": 616, "symmetry": "B1", "area_percent_of_strongest": "<1", "kinetic_energy_and_motion": "Be 87%; stretches Be–O"}, {"frequency_cm-1": 631, "symmetry": "B2", "area_percent_of_strongest": "<1", "kinetic_energy_and_motion": "O 97%"}, {"frequency_cm-1": 637, "symmetry": "A1", "area_percent_of_strongest": "<1", "kinetic_energy_and_motion": "O 95%"}, {"frequency_cm-1": 669, "symmetry": "E", "area_percent_of_strongest": "<1", "kinetic_energy_and_motion": "Be 68%, O 29%; stretches Be–O"}, {"frequency_cm-1": 752, "symmetry": "A1", "area_percent_of_strongest": 11, "kinetic_energy_and_motion": "Be 73%, O 27%; stretches Be–O"}, {"frequency_cm-1": 773, "symmetry": "E", "area_percent_of_strongest": 7, "kinetic_energy_and_motion": "O 64%, Be 28%; stretches Be–O"}, {"frequency_cm-1": 775, "symmetry": "E", "area_percent_of_strongest": 12, "kinetic_energy_and_motion": "O 72%, Be 19%"}, {"frequency_cm-1": 784, "symmetry": "B1", "area_percent_of_strongest": "<1", "kinetic_energy_and_motion": "O 85%"}, {"frequency_cm-1": 789, "symmetry": "B2", "area_percent_of_strongest": 3, "kinetic_energy_and_motion": "Be 80%, O 18%; stretches Be–O"}, {"frequency_cm-1": 833, "symmetry": "B2", "area_percent_of_strongest": "<1", "kinetic_energy_and_motion": "O 86%"}, {"frequency_cm-1": 837, "symmetry": "E", "area_percent_of_strongest": 1, "kinetic_energy_and_motion": "O 66%, Be 25%"}, {"frequency_cm-1": 857, "symmetry": "A1", "area_percent_of_strongest": 100, "kinetic_energy_and_motion": "O 81%, Be 19%; stretches Be–O"}, {"frequency_cm-1": 906, "symmetry": "A1", "area_percent_of_strongest": 15, "kinetic_energy_and_motion": "Be 79%, O 20%; stretches Be–O"}, {"frequency_cm-1": 917, "symmetry": "B2", "area_percent_of_strongest": "<1", "kinetic_energy_and_motion": "Be 84%; stretches Be–O"}, {"frequency_cm-1": 986, "symmetry": "E", "area_percent_of_strongest": "<1", "kinetic_energy_and_motion": "O 51%, Be 48%; stretches Be–O"}], "optical_modes_by_where_symmetry_allows_them": {"Raman": "10A1 + 7B1", "Raman and infrared": "10B2 + 18E", "neither Raman nor infrared": "6A2"}, "mean_electronic_permittivity": 3.55}, "ground_state": {"method": "r²SCAN", "program": "our DFT code", "energy_above_hull_meV_per_atom": 0, "magnetic_order_without_4f_moments": "none"}, "notes_on_the_results": {"notes": ["In the vibration at 857 cm⁻¹, with the largest move of an atom taken as 0.1 Å, the first-order changes of length include −0.11 to +0.14 Å for Be–O (1.56 to 1.69 Å long, and changing most at 1.58), +0.10 Å for Ge–O (1.74 Å long) and −0.06 to 0.00 Å for Dy–O (2.25 to 2.57 Å long, and changing most at 2.34).", "For the three strongest lines, the sites with at least 15% of the kinetic energy are: O3 (73%) and Be (19%) in the A1 line at 857 cm⁻¹; O3 (76%) and O2 (16%) in the B1 line at 345 cm⁻¹; O3 (56%) and O1 (29%) in the A1 line at 484 cm⁻¹. An element's sites are numbered in the structure's order.", "Polar modes are given at their transverse frequencies, with only the Raman area that is scattered within about 15 cm⁻¹ of those. Their longitudinal and oblique waves scatter at other frequencies, up to 1026 cm⁻¹, and are left out of the lines, the total and the shares."]}, "run_times": {"this_property": ["Our DFT code, r²SCAN DFPT Γ-point phonons, permittivity and Born charges with their ground state (24 atoms, 45 k-points, 96-point k-mesh for the field's response in a reduced basis): 5.4 min on 16 vCPUs (AMD EPYC).", "Our DFT code, r²SCAN DFPT Raman tensors and χ⁽²⁾ with their ground state (24 atoms, 36 k-points, 96-point k-mesh for the field's response in a reduced basis): 10 min on 16 vCPUs (AMD EPYC).", "Together these used 4.2 vCPU-hours."]}}